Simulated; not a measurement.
{"subject": "Diffusion of one Ni adatom at an A step (with a square microfacet) of Zn(0001)", "series": ["Adatoms at an A step (with a square microfacet) of Zn(0001), in which the adatom changes", "Ni adatoms at an A step (with a square microfacet) of metals' close-packed faces, in which the substrate's metal changes"], "substrate": "The cell has Zn₁₀₈ and one adatom, in 7.78 × 18.63 Å at 90°, and is 25.7 Å high. It was cut from the hcp crystal (a = 2.594 Å in r²SCAN+rVV10, and r²SCAN+rVV10's c/a of 1.881), with close-packed rows along x, and its lowest 54 atoms are held. The slab is the vicinal (1 0 -1 8) face, whose straight steps have no kinks and lie only four or five rows apart. The clean slab was relaxed in each semilocal method, also from one random shake, which found nothing lower by over 0.02 eV. No other reconstruction was tried, whatever the real face does.", "method": {"r²SCAN+rVV10": "Plane-wave PAW in the DFT code, with a cutoff of 510 eV (the middle of a smooth one), 4 × 2 k-points shifted off Γ, Gaussian smearing of 0.15 eV extrapolated to zero, and a dipole correction. Sites and saddles were run without spin, unless a test of each found a lower magnetic state. Each site and saddle is converged to 0.03 eV/Å on DFT's own forces, and each saddle's DFT curvature along its path is negative or nearly zero, unless a doubt says otherwise. Forces had an SCF tolerance of 1e-6 eV an atom, which is looser than the default. Each energy had the default, and the program's search for lower electronic states.", "PBEsol": "Converged in the same way at its own lattice constant (+0.1%), with a cutoff of 420 eV. Its points began at r²SCAN+rVV10's, and it had no search of its own for other sites or paths.", "RPBE": "Converged in the same way at its own lattice constant (+3.2%), with a cutoff of 420 eV. Its points began at r²SCAN+rVV10's, and it had no search of its own for other sites or paths.", "search": "The learned potential PET-OMat-S v1.0.0 and then PET-OMAD-S v1.0.0, corrected to this case's 13 r²SCAN+rVV10 points, proposed the structures. From 18 unlike places it found 0 sites and traced 0 paths between sites. Exchange with the surface's atoms isn't covered. Every energy here is DFT's, but which sites a saddle joins, and the stability of each point in other directions, rest on that corrected potential.", "left_out": "The energies have no zero-point or thermal part, and no spin–orbit coupling. The cell is neutral, and the surface has no defects but those named."}, "known_errors": ["Against 5 measured barriers along steps, r²SCAN+rVV10's median error is 35% (0.27 eV), and against 10 measured Ehrlich–Schwoebel barriers it is 0.15 eV (120% of their mean size), with 0.68 eV the worst. PBEsol's are 39% and 136%, and RPBE's 30% and 98%. Always guessing the median measured value would err by 18% and 0.05 eV (44%), so both miss our marks. It was noticed afterwards that one measured descent probably counts from a trap at the step's brink. Counted so, r²SCAN+rVV10's median error falls to 0.10 eV (85%), which still misses. Real steps have kinks, at which descent can be easier. On flat faces, mostly of metals, r²SCAN+rVV10's barriers have a median error of 26% against 87 measurements, which misses our mark of 20%.", "Against 26 measured adsorption energies of metal atoms, nearly all on metals, r²SCAN+rVV10's median error is 26% (0.53 eV; always guessing the measured median gives 15%), and it binds too strongly in 21. That misses our mark of 10%.", "A harder search from other starts, begun on another potential, was made for 7 random cases of this sort (1 slower one had not ended, and may do worse). It changed none of 27 barriers by over 0.03 eV, and 1 more had a value in only one of the searches. Rearranged structures are only met by chance, and it met one over 0.1 eV below the usual search's lowest in none of those cases.", "In 4 random cases at steps, one more layer with a finer k-mesh and more vacuum changed barriers by a mean of 0.02 eV (4% of their mean size) and at most 0.05 eV, and adsorption energies by a mean of 0.01 eV (1% or less of their mean size) and at most 0.01 eV. It changed one case's Ehrlich–Schwoebel barriers by more, from +0.09 to -0.06 eV by a hop, and from -0.07 to -0.16 by exchange. Wider terraces weren't tried. "], "meanings": "An adsorption energy is from the clean slab and the free atom, and is negative where the atom binds. The terrace's hop runs along the step, between the first and second rows behind the edge's own. A barrier for descending counts from the lowest site at the brink, or from the terrace's if the brink has none. An Ehrlich–Schwoebel barrier is the descent's saddle less that of the terrace's hop. In an exchange the adatom takes the place of an atom of the edge, and pushes it out to the step's foot. Exchange on the terrace and along the foot isn't covered, though on some (100) faces it is the terrace's easier move.", "energies_eV": {"adsorption energy in the rearranged structure": {"r²SCAN+rVV10": -5.078, "PBEsol": -5.761, "RPBE": -4.437}}, "not_found": ["r²SCAN+rVV10 has no barrier for hopping on the terrace, as the starts that were followed sank or reacted on the learned potential. That is no proof that DFT has no site on the surface.", "r²SCAN+rVV10 has no barrier for hopping along the step's foot, as the starts that were followed sank or reacted on the learned potential. That is no proof that DFT has no site on the surface.", "r²SCAN+rVV10 has no barrier for descending by a hop, as the starts that were followed sank or reacted on the learned potential. That is no proof that DFT has no site on the surface."], "agreement_between_methods": ["They agree on the sign of each energy that more than one of them gives."], "sites_and_saddles_in_r²SCAN+rVV10": {"rearranged structure": {"nearest_neighbours_A": "1 Zn at 2.42, 1 Zn at 2.51, 1 Zn at 2.52, 2 Zn at 2.53, 1 Zn at 2.55, 1 Zn at 2.57, 1 Zn at 2.60, 1 Zn at 2.62, 1 Zn at 2.68, 1 Zn at 2.86", "distance_beyond_the_edge's_row_A": 1.63, "height_over_the_edge's_row_A": -2.4, "most_displaced_atom_of_the_slab": "Zn, by 2.03 Å, with its neighbours 1 Ni at 2.42, 1 Zn at 2.44, 3 Zn at 2.54 Å", "adatom's_Bader_charge_e": -0.34, "adatom's_Hirshfeld_moment_muB": 0.0, "change_in_the_work_function_eV": -0.01, "atoms_around_the_adatom_A": "Ni 0.00 0.00 0.00; Zn -1.13 -0.03 2.13; Zn 1.27 -2.12 -0.45; Zn 1.21 2.03 0.88; Zn 2.51 -0.04 0.31; Zn -1.30 -2.14 -0.41; Zn 1.29 1.26 -1.80; Zn -1.30 1.26 -1.82; Zn -1.32 2.10 0.77; Zn -0.02 -0.91 -2.45; Zn -2.67 -0.01 0.12; Zn 0.08 -2.13 1.90; Zn 2.58 -0.91 -2.49; Zn -0.01 3.47 -1.30; Zn -2.62 -0.92 -2.51; Zn 2.64 -2.18 1.91; Zn -2.58 -2.12 2.05"}}, "clean_surface": {"work_function_eV": {"r²SCAN+rVV10": 4.3, "PBEsol": 4.27, "RPBE": 3.96}}, "free_atom": {"moment_muB": {"r²SCAN+rVV10": 2.0, "PBEsol": 2.0, "RPBE": 2.0}}, "run_times": ["r²SCAN+rVV10 relaxation of a bulk metal in the DFT code (2 atoms): 10 s on 8 vCPUs (AMD EPYC).", "r²SCAN+rVV10 relaxation of a clean slab (108 atoms): 30 s on one H100.", "search for sites and paths on the learned potential PET-OMat-S v1.0.0 (109 atoms): 245 s on 8 vCPUs (AMD EPYC).", "r²SCAN+rVV10 single points that steer the search in the DFT code, 5 runs (109 atoms): 13 to 38 s each on one H100.", "search for sites and paths on the learned potential PET-OMAD-S v1.0.0, corrected to the DFT points so far, 3 runs (109 atoms): 40 to 208 s each on 8 vCPUs (AMD EPYC, Intel Xeon).", "r²SCAN+rVV10 points that settle a minimum, and its search for lower states, in the DFT code (109 atoms): 43 s on one H100.", "r²SCAN+rVV10 single point of a clean slab, with the search for lower states, in the DFT code (108 atoms): 27 s on one H100.", "r²SCAN+rVV10 states of a free atom in the DFT code (1 atoms): 150 s on 8 vCPUs (AMD EPYC).", "PBEsol relaxation of a bulk metal in the DFT code (2 atoms): 8 s on 8 vCPUs (AMD EPYC).", "PBEsol relaxation of a clean slab, 2 runs (108 atoms): 9 to 20 s each on one H100.", "PBEsol single point of a clean slab, with the search for lower states, in the DFT code (108 atoms): 20 s on one H100.", "PBEsol states of a free atom in the DFT code (1 atoms): 58 s on 8 vCPUs (AMD EPYC).", "PBEsol points that settle a minimum, and its search for lower states, in the DFT code (109 atoms): 25 s on one H100.", "RPBE relaxation of a bulk metal in the DFT code (2 atoms): 8 s on 8 vCPUs (AMD EPYC).", "RPBE relaxation of a clean slab, 2 runs (108 atoms): 11 to 21 s each on one H100.", "RPBE single point of a clean slab, with the search for lower states, in the DFT code (108 atoms): 20 s on one H100.", "RPBE states of a free atom in the DFT code (1 atoms): 18 s on 8 vCPUs (AMD EPYC).", "RPBE points that settle a minimum, and its search for lower states, in the DFT code (109 atoms): 32 s on one H100."]}